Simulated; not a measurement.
{"formula": "IrSe2", "space_group": "Pnma", "property": "relaxed structure and ground state", "method": {"name": "r²SCANh", "program": "dft", "in_general": "The crystal is relaxed with density functional theory in a plane-wave PAW code, using r²SCANh, a hybrid of r²SCAN with a tenth of exact exchange, with spin. DFT starts from a learned potential's guess (PET-MAD or PET-OMat) where that lies near the starting structure, and from the starting structure too where the guess goes far. A few collinear magnetic orders are tried wherever a moment survives, and the relaxation keeps the starting symmetry unless such an order lowers it. All this is at 0 K, for perfectly ordered crystals, without zero-point energy, spin–orbit coupling, a Hubbard U or long-range dispersion forces. Here r²SCAN relaxes each crystal first and searches its magnetic orders. r²SCANh then relaxes it again on a coarser k-mesh, and its energy is corrected to the usual mesh by the change that r²SCAN shows between the two. That leaves an error of about 2 meV per atom in an insulator, and up to 20 in a metal. Where both functionals give a crystal no moments and a gap of over 0.15 eV, and r²SCAN shows that the coarser mesh displaces its structure, that is corrected in the same way."}, "values": {"volume_Å3_per_atom": 19.6, "density_g_per_cm3": 9.89, "formation_energy_eV_per_atom": -0.475, "band_gap_eV": 0.75, "least_direct_gap_eV": 1.13, "magnetic_order": "none"}, "structure": {"cell": {"a": 21.041, "b": 3.75, "c": 5.962}, "sites": [["Ir", "4c", 0.0765, 0.25, 0.069], ["Ir", "4c", 0.3045, 0.25, 0.0554], ["Se", "4c", 0.1225, 0.25, 0.45], ["Se", "4c", 0.2625, 0.25, 0.6784], ["Se", "4c", 0.3607, 0.25, 0.4263], ["Se", "4c", 0.4908, 0.25, 0.7231]], "relaxed_in": "r²SCANh", "starting_structure": "a measured one from the Crystallography Open Database", "before_relaxation": {"space_group": "Pnma", "cell": {"a": 20.94, "b": 3.74, "c": 5.93}, "sites": [["Ir", "4c", 0.076, 0.25, 0.073], ["Ir", "4c", 0.304, 0.25, 0.058], ["Se", "4c", 0.121, 0.25, 0.455], ["Se", "4c", 0.263, 0.25, 0.676], ["Se", "4c", 0.363, 0.25, 0.426], ["Se", "4c", 0.493, 0.25, 0.73]]}}, "measured": ["Measured at an unlisted temperature: a = 20.940 Å, b = 3.740 Å and c = 5.930 Å (Wyckoff, Crystal Structures, volume 1, 1963; COD 9009096). The relaxed volume is 1.3% larger. In the measured cell, the relaxed fractional coordinates put every atom within 0.07 Å of its measured place."], "notes_on_the_results": {"notes": ["Relaxed IrSe₂: space group Pnma, 24 atoms in the primitive cell, 19.60 Å³ per atom, 9.89 g/cm³", "Neighbours: Ir1 has 6 Se at 2.45 to 2.52 Å [IrSe₆ octahedron, angles 81 to 100°]. Ir2 has 6 Se at 2.42 to 2.51 Å [IrSe₆ octahedron, angles 82 to 99°]. Se1 has 3 Ir (1 at 2.47 and 2 at 2.50 Å). Se2 has 3 Ir (1 at 2.42 and 2 at 2.46 Å) and 1 Se at 2.55 Å. Se3 has 3 Ir (2 at 2.45 and 1 at 2.51 Å) and 1 Se at 2.55 Å. Se4 has 3 Ir (1 at 2.51 and 2 at 2.52 Å). The shortest Ir–Ir distance is 3.75 Å.", "Formation energy: −0.475 eV per atom, from fcc Ir (space group Fm-3m) and trigonal Se (space group P3_121).", "Magnetism: no moments. No lower state with moments came from a search in r²SCAN, or from a start with high spins in r²SCANh.", "r²SCAN had relaxed the crystal to 19.82 Å³ per atom.", "Band gap (r²SCANh): 0.75 eV, indirect, from a point near k = (0, 0.14, 0.04) to the zone-boundary point k = (0, 0.5, 0.5). The least direct gap is 1.13 eV, at a point near k = (0, 0, 0.14). On this structure r²SCAN's gap is 0.28 eV, and its least direct gap is 0.71 eV. Here k is in the reciprocal axes of the conventional cell."]}, "run_times": {"this_calculation": ["r²SCAN single point, 4 runs (24 atoms): from 17 s (18 k-points) to 32 s (30 k-points, spin-polarised, light settings) on 4 vCPUs (AMD EPYC), summing to 98 s.", "r²SCAN single point, 3 runs (24 atoms): from 11 s (80 k-points) to 20 s (128 k-points) on 16 vCPUs (AMD EPYC), summing to 46 s.", "r²SCAN relaxation (24 atoms, 40 k-points, 8 steps): 36 s on 16 vCPUs (AMD EPYC).", "r²SCANh single point (24 atoms, 18 k-points): 68 s on 16 vCPUs (Intel Xeon).", "r²SCANh single point, 2 runs (24 atoms): 33 s (42 k-points) and 85 s (18 k-points, spin-polarised) on 32 vCPUs (AMD EPYC).", "r²SCANh single point (24 atoms, 18 k-points): 2.3 min on 16 vCPUs (AMD EPYC).", "r²SCANh single point, 2 runs (24 atoms): 3.2 min (18 k-points, spin-polarised) and 4.1 min (42 k-points) on 32 vCPUs.", "PBEsol+U single point (24 atoms, 8 k-points, spin-polarised): 17 s on 4 vCPUs (AMD EPYC).", "r²SCANh relaxation (24 atoms, 18 k-points, 7 steps): 2.5 min on 16 vCPUs (AMD EPYC).", "r²SCAN single point with band energies, 3 runs (24 atoms, 48 k-points): from 12 s (bands at 25 k-points) to 20 s (bands at 82 k-points) on 16 vCPUs (AMD EPYC), summing to 50 s.", "r²SCANh single point with band energies (24 atoms, 42 k-points, bands at 6 k-points): 63 s on 32 vCPUs (AMD EPYC).", "Together these used 7.8 vCPU-hours."]}}